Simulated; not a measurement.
{"formula": "SrMgF4", "space_group": "P2_1", "property": "relaxed structure and ground state", "method": {"name": "r²SCAN+rVV10", "program": "dft", "in_general": "The crystal is relaxed with density functional theory in a plane-wave PAW code, using r²SCAN+rVV10, with spin. That is r²SCAN, a meta-GGA functional, with the nonlocal rVV10 term for dispersion forces. DFT starts from a learned potential's guess (PET-MAD or PET-OMat) where that lies near the starting structure, and from the starting structure too where the guess goes far. A few collinear magnetic orders are tried wherever a moment survives, and the relaxation keeps the starting symmetry unless such an order lowers it. All this is at 0 K, for perfectly ordered crystals, without zero-point energy, spin–orbit coupling or a Hubbard U."}, "structure": {"cell": {"a": 7.411, "b": 16.837, "c": 7.772, "beta": 105.05}, "sites": [["Sr", "2a", 0.1577, 0, 0.1635], ["Sr", "2a", 0.1547, 0.67, 0.6602], ["Sr", "2a", 0.1686, 0.3347, 0.6652], ["Sr", "2a", 0.181, 0.6798, 0.1677], ["Sr", "2a", 0.2193, 0.0196, 0.6841], ["Sr", "2a", 0.2338, 0.3544, 0.1831], ["Mg", "2a", 0.3253, 0.8597, 0.4561], ["Mg", "2a", 0.3242, 0.8571, 0.9553], ["Mg", "2a", 0.3324, 0.1938, 0.9602], ["Mg", "2a", 0.3386, 0.1926, 0.4553], ["Mg", "2a", 0.3376, 0.5244, 0.462], ["Mg", "2a", 0.3428, 0.5249, 0.9582], ["F", "2a", 0.0872, 0.9203, 0.8692], ["F", "2a", 0.0942, 0.5835, 0.386], ["F", "2a", 0.0972, 0.9254, 0.4303], ["F", "2a", 0.1009, 0.2597, 0.9295], ["F", "2a", 0.1124, 0.2599, 0.3724], ["F", "2a", 0.1117, 0.589, 0.9127], ["F", "2a", 0.1585, 0.7656, 0.4272], ["F", "2a", 0.1709, 0.1002, 0.3998], ["F", "2a", 0.1716, 0.4333, 0.9026], ["F", "2a", 0.1757, 0.0994, 0.9398], ["F", "2a", 0.2137, 0.4251, 0.4464], ["F", "2a", 0.209, 0.7556, 0.9097], ["F", "2a", 0.2727, 0.1899, 0.6915], ["F", "2a", 0.2727, 0.8585, 0.1933], ["F", "2a", 0.3396, 0.5466, 0.7105], ["F", "2a", 0.3523, 0.5066, 0.2125], ["F", "2a", 0.3839, 0.8702, 0.7196], ["F", "2a", 0.3903, 0.2072, 0.2207], ["F", "2a", 0.4199, 0.9723, 0.4548], ["F", "2a", 0.4226, 0.968, 0.0056], ["F", "2a", 0.432, 0.3055, 0.9481], ["F", "2a", 0.4334, 0.634, 0.4456], ["F", "2a", 0.4523, 0.2979, 0.5274], ["F", "2a", 0.4527, 0.6296, 0.0405]], "relaxed_in": "r²SCAN+rVV10", "starting_structure": "a measured one from the Crystallography Open Database", "before_relaxation": {"space_group": "P2_1", "cell": {"a": 7.493, "b": 16.925, "c": 7.825, "beta": 105.04}, "sites": [["Sr", "2a", 0.1619, 0, 0.1651], ["Sr", "2a", 0.1635, 0.6701, 0.6649], ["Sr", "2a", 0.1692, 0.3342, 0.6655], ["Sr", "2a", 0.1836, 0.6773, 0.1689], ["Sr", "2a", 0.2084, 0.0159, 0.6802], ["Sr", "2a", 0.2217, 0.3509, 0.1805], ["Mg", "2a", 0.329, 0.8571, 0.4579], ["Mg", "2a", 0.3296, 0.8553, 0.9568], ["Mg", "2a", 0.3317, 0.1908, 0.9597], ["Mg", "2a", 0.3367, 0.1904, 0.4568], ["Mg", "2a", 0.3366, 0.5228, 0.4621], ["Mg", "2a", 0.3408, 0.523, 0.9577], ["F", "2a", 0.0934, 0.9186, 0.8749], ["F", "2a", 0.0952, 0.5835, 0.3906], ["F", "2a", 0.0993, 0.922, 0.4246], ["F", "2a", 0.1006, 0.2561, 0.9221], ["F", "2a", 0.1079, 0.2565, 0.3804], ["F", "2a", 0.1103, 0.5874, 0.9095], ["F", "2a", 0.1631, 0.7637, 0.4274], ["F", "2a", 0.1717, 0.0972, 0.4035], ["F", "2a", 0.1715, 0.4314, 0.9036], ["F", "2a", 0.1778, 0.0958, 0.9344], ["F", "2a", 0.2035, 0.4248, 0.4416], ["F", "2a", 0.2036, 0.7564, 0.9114], ["F", "2a", 0.2838, 0.1893, 0.6962], ["F", "2a", 0.2872, 0.8586, 0.1963], ["F", "2a", 0.3337, 0.5418, 0.7102], ["F", "2a", 0.3437, 0.5101, 0.2099], ["F", "2a", 0.3753, 0.867, 0.719], ["F", "2a", 0.3776, 0.2042, 0.2174], ["F", "2a", 0.4252, 0.97, 0.4613], ["F", "2a", 0.4286, 0.966, 0.0008], ["F", "2a", 0.4302, 0.3029, 0.9537], ["F", "2a", 0.4351, 0.6329, 0.4534], ["F", "2a", 0.4467, 0.297, 0.5192], ["F", "2a", 0.4481, 0.6293, 0.0251]]}}, "values": {"volume_Å3_per_atom": 13.01, "density_g_per_cm3": 4.0, "formation_energy_eV_per_atom": -4.064, "cohesive_energy_eV_per_atom": 5.28, "band_gap_eV": 7.67, "least_direct_gap_eV": 7.67, "magnetic_order": "none"}, "measured": ["Measured at 298 K: a = 7.493 Å, b = 16.925 Å, c = 7.825 Å and β = 105.04° (Ishizawa et al., Acta Crystallographica C, 2001; COD 2012071). The relaxed volume is 2.3% smaller. In the measured cell, the relaxed fractional coordinates put every atom within 0.12 Å of its measured place."], "notes_on_the_results": {"notes": ["Relaxed SrMgF₄: space group P2_1, 72 atoms in the primitive cell, 13.01 Å³ per atom, 4.00 g/cm³", "Neighbours: Sr1 and Sr3 have 9 F at 2.37 to 2.67 Å. Sr2 has 10 F (7 at 2.36 to 2.62 and 3 at 3.03 to 3.32 Å) [1 more F at 3.62 Å]. Sr4 and Sr5 have 10 F at 2.43 to 3.16 Å [more F from 3.35 Å]. Sr6 has 10 F at 2.41 to 2.90 Å. Mg1, Mg2, Mg3, Mg4, Mg5 and Mg6 have 6 F at 1.90 to 2.03 Å [MgF₆ octahedron, angles 76 to 102°]. F1, F2, F3, F4, F5, F6, F7, F8 and F9 have 1 Mg at 1.97 to 2.01 Å and 3 Sr at 2.43 to 2.62 Å. F10 has 1 Mg at 1.95 Å and 3 Sr (1 at 2.44, 1 at 2.49 and 1 at 2.89 Å). F11 and F12 have 1 Mg at 1.90 Å and 2 Sr at 2.36 to 2.43 Å. F13, F14 and F22 have 2 Mg at 1.94 to 2.02 Å (137 to 158° apart) and 2 Sr (1 at 2.52 to 2.58 and 1 at 2.89 to 3.08 Å). F15 and F24 have 2 Mg at 1.93 to 1.98 Å (140 to 158° apart) and 1 Sr at 2.46 to 2.60 Å. F16 has 2 Mg at 1.98 and 1.99 Å (162° apart) and 3 Sr (1 at 2.70, 1 at 3.07 and 1 at 3.16 Å). F17, F19, F20, F21 and F23 have 2 Mg at 1.93 to 2.03 Å (134 to 153° apart) and 2 Sr at 2.58 to 2.90 Å. F18 has 2 Mg at 1.97 Å (153° apart) and 2 Sr at 2.72 and 3.32 Å. The shortest Sr–Mg distance is 3.29 Å, Mg–Mg 3.66 Å and Sr–Sr 3.88 Å.", "Formation energy: −4.064 eV per atom, from fcc Sr (space group Fm-3m, ferromagnetic in r²SCAN+rVV10, unlike the real metal; the moments lower it by about 8 meV per atom), hcp Mg (space group P6_3/mmc) and F₂ molecules.", "Magnetism: no moments survive from a start with parallel spins.", "Band gap (r²SCAN+rVV10): 7.67 eV, direct, at Γ."]}, "run_times": {"this_calculation": ["The learned potential PET-MAD, first guess at the structure, which DFT may not use (72 atoms): 14 s on 4 vCPUs (Intel Xeon).", "r²SCAN+rVV10 single point, 2 runs (72 atoms): 57 s (48 k-points) and 71 s (12 k-points, spin-polarised) on 16 vCPUs.", "r²SCAN+rVV10 relaxation (72 atoms, 12 k-points, 4 steps): 52 s on 16 vCPUs (AMD EPYC).", "r²SCAN+rVV10 single point with band energies, 2 runs (72 atoms, 12 k-points): 28 s (bands at 5 k-points) and 3.0 min (bands at 42 k-points) on 16 vCPUs.", "Together these used 1.8 vCPU-hours."]}}